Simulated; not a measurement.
{"formula": "Mg2AlSi", "space_group": "P2_1/m", "property": "optical response and colour of a metal", "method": {"name": "r²SCAN", "program": "dft", "known_error": "In our tests on 21 metals, its reflectance near 633 nm missed the measured one by 4 percentage points in the median, but by 19 to 28 in copper, TiN and AuAl₂, and in an earlier test by 38 in VN."}, "notes": ["The spectrum is that of independent particles, without local fields or spin–orbit coupling. The free electrons' damping isn't calculated, but taken as 0.1 eV. The transitions between bands are smeared by 0.1 eV, and their lifetimes, which would smooth peaks and dips, are left out.", "A reflectance is a flat surface's at normal incidence, and the colour is that of its mirror reflection in daylight. They and ε are means over polarisations. The film is free-standing and has that mean ε, and the sunlight is AM1.5G. The sphere is far smaller than the wavelength, and a value for a range is a mean over photon energy.", "The lowest plasmon is taken as the first energy at which ε₁ rises through zero with an ε₂ under 2, or under 5 if that zero is sharp. The strongest peak of energy loss can lie far higher. Over 8 eV ε₁ often grazes zero, so the plasmon can be many eV wide, and another zero could have counted. Its energy hasn't been tested against measurement."], "caution": "The crystal's structure or ground state is in some doubt; see the notes after the results.", "values": {"unscreened_plasma_energy_of_free_electrons_eV": 4.69, "least_unscreened_plasma_energy_over_polarisations_eV": 3.5, "polarisation_of_plasmon_and_onset": "in the direction in which the crystal conducts best", "lowest_plasmon_eV": 14.2, "interband_onset_eV": null, "reflectance_percent": {"450 nm": 67, "550 nm": 65, "633 nm": 62, "650 nm": 61}, "permittivity_at_633_nm": {"ε1": 3.9, "ε2": 40}, "interband_ε2": {"0.5 eV": 34, "0.75 eV": 29, "1 eV": 31, "1.25 eV": 33, "1.5 eV": 34, "2 eV": 39, "3 eV": 24, "5 eV": 4.0}, "colour_CIELAB": {"L*": 84, "a*": -1, "b*": -2, "C*": 2}, "sunlight_absorbed_by_an_opaque_piece_percent": 37, "daylight_through_a_10_nm_film_percent": 10, "width_of_hyperbolic_range_eV": 0.0, "absorption_of_a_small_sphere_in_water_um2_per_um3": {"400 to 700 nm": 8.1, "700 to 1350 nm": 3.8}, "mean_interband_ε2_from_800_to_2500_nm": 32}, "structure": {"cell": {"a": 5.686, "b": 3.908, "c": 6.948, "beta": 100.29}, "sites": [["Mg", "2e", 0.1124, 0.25, 0.3772], ["Mg", "2e", 0.7182, 0.25, 0.9192], ["Al", "2e", 0.5929, 0.25, 0.3535], ["Si", "2e", 0.1988, 0.25, 0.7909]], "relaxed_in": "r²SCAN", "starting_structure": "a guess, made by putting other elements into a known structure and scaling its cell"}, "ground_state": {"method": "r²SCAN", "program": "dft", "energy_above_hull_meV_per_atom": 143, "magnetic_order": "none"}, "notes_on_the_results": {"notes": ["The free electrons' plasma energy is 4.69 eV (5.4 along b, 5.0 at 33° from c and 3.5 at 23° from a). The plasmon is given for light polarised in the direction in which the crystal conducts best. That polarisation's ε₁ first rises through zero at 0.95 eV, but with an ε₂ of 31 that is too damped to count as a plasmon. The lowest zero that is sharp, or has little loss, is the plasmon at 14.20 eV.", "Up to 8 eV, the mean ε₂ of the transitions between bands has local peaks of 35 at 0.6 eV and 39 at 2.0 eV. For light polarised in the direction in which the crystal conducts best, the ε₂ of the transitions between bands is already over 1 at 0.3 eV, the lowest energy that is looked at, so no onset is given. A clear window, in which it stays under 1 just above the plasmon, is looked for only where the plasmon lies under 5 eV.", "At 633 nm, by axis, ε is 2.2 + 55i at 36° from c, 2.6 + 38i along b and 7.1 + 28i at 47° from a. Depending on the polarisation, the reflectance runs from 55 to 68%, a contrast of 13 points.", "The absorption of a small sphere of it in water has no strong, clear peak between 0.5 and 5 eV, but rises to 58 μm² per μm³ by 5 eV. The sphere's plasmon needs ε₁ near −3.5 and a small ε₂.", "From 0.57 eV to 1.01 eV, ε₁ is negative for one polarisation and positive for another, and that is the widest of several such stretches. But to count as hyperbolic it has to be larger in size than ε₂ in both, and no such range is 0.05 eV wide. Within that stretch it comes nearest at 0.76 eV, where ε is −15 + 31i along b and 15 + 31i at 30° from a.", "The remaining notes are on the crystal's structure and ground state.", "The crystal's relaxation moved far from the starting structure."]}, "run_times": {"this_property": ["r²SCAN single point with independent-particle optics (8 atoms, 392 k-points, 196-point k-mesh for the optics, 74 bands, k·p interpolation between the k-points): 76 s on 4 vCPUs (AMD EPYC)."]}}